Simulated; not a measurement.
{"formula": "CaV4O9", "space_group": "P4/n", "property": "a calculation that gave no result", "of": {"calculation": "the electrons' response", "settings": {"functional": "hse06"}}, "method": {"name": "the electrons' response in HSE06, for the crystal as relaxed in r²SCAN+U (U = 1 eV on V)", "program": "dft"}, "notes": ["The remaining notes are on the crystal's structure and ground state.", "r²SCAN+U can choose the wrong magnetic order, or give one to a crystal that really has none.", "A U can give moments to a compound with one d electron that really has none, as it does the metal SrVO₃, and VO₂, whose ions really pair."], "caution": "The crystal's structure or ground state is in some doubt; see the notes after the results.", "structure": {"origin_choice": 2, "cell": {"a": 8.303, "c": 5.007}, "sites": [["Ca", "2c", 0.25, 0.25, 0.3361], ["V", "8g", 0.0367, 0.6589, 0.1306], ["O", "2a", 0.25, 0.75, 0], ["O", "8g", 0.0002, 0.3227, 0.5552], ["O", "8g", 0.0434, 0.1431, 0.0334]], "relaxed_in": "r²SCAN+U (U = 1 eV on V)", "starting_structure": "a measured one from the Crystallography Open Database"}, "ground_state": {"method": "r²SCAN+U", "program": "dft", "energy_above_hull_meV_per_atom": 6, "magnetic_order": "antiferromagnetic", "kind_of_order_is_decided_in_this_method": false}, "notes_on_the_results": {"notes": ["It was stopped before it finished.", "The remaining notes are on the crystal's structure and ground state.", "Learned potentials relaxed some other structures of this formula and put them higher, and DFT didn't calculate them, so one may still be lower.", "The magnetic order is undecided, since the lowest states are too close to rank with confidence."]}, "run_times": {"this_calculation": ["HSE06 single point (56 atoms, 8 k-points, spin-polarised): 10 min on 16 vCPUs (AMD EPYC).", "HSE06 DFPT permittivity and Born charges with their ground state, unfinished (56 atoms, 8 k-points, spin-polarised): 8.9 h on 16 vCPUs (Intel Xeon).", "Together these used 145 vCPU-hours."]}}